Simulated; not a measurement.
{"formula": "BaGeF6", "space_group": "R-3m", "property": "Seebeck coefficient against doping and temperature", "of": {"carriers": "electrons"}, "method": {"name": "Boltzmann equation at a constant relaxation time, on HSE06's bands with spin–orbit coupling, as our own script fitted them to its levels and r²SCAN's", "program": "The DFT code and BoltzTraP2 26.3.1"}, "notes": ["BoltzTraP2 interpolated the bands from 85 k-points that symmetry leaves distinct, and misses further points near the edges by about 1 meV.", "Each mass is that of one parabolic band with as many electrons and the same conductivity or Seebeck coefficient.", "The values without an axis are for grains of all orientations side by side.", "While one sign of carrier conducts, the coefficient depends on how the relaxation time changes with energy, and not on its length. The second set of values has scattering in proportion to the density of states, which in doped crystals missed measurements by more, nearly always falling short, and sometimes had the wrong sign.", "The highest power factor is sought among the dopings of 10¹⁷ to 10²¹ per cm³ that give the coefficient the carriers' own sign, and leave the Fermi level within 0.5 eV of the gap.", "Doping only moves the Fermi level in the static crystal's bands, which is crude at 10²¹ per cm³. Phonon drag and polarons are left out, and whether the crystal can be so doped or so heated isn't calculated.", "The remaining notes are on the crystal's structure and ground state.", "The gap of a halide in r²SCAN is typically 25 to 35% too narrow, by our tests."], "caution": "Some of these results are doubtful; see the notes after them.", "values": {"net_doping_per_cm3": [1e+18, 1e+19, 1e+20, 1e+21], "seebeck_coefficient_microvolt_per_K": {"300 K": [-421, -229, -78, null], "600 K": [-512, -316, -138, null], "900 K": [-565, -368, -182, null]}, "seebeck_coefficient_with_scattering_by_density_of_states_microvolt_per_K": {"300 K": [-370, -184, -51, null], "600 K": [-461, -267, -98, null], "900 K": [-513, -316, -134, null]}, "seebeck_coefficient_by_axis_microvolt_per_K": {"a": {"300 K": [-421, -229, -78, null], "600 K": [-511, -315, -137, null], "900 K": [-565, -368, -181, null]}, "c": {"300 K": [-421, -229, -78, null], "600 K": [-512, -316, -138, null], "900 K": [-566, -369, -183, null]}}, "conductivity_over_relaxation_time_1e18_per_ohm_m_s": {"300 K": [0.048, 0.48, 4.6, null], "600 K": [0.047, 0.46, 4.5, null], "900 K": [0.045, 0.45, 4.3, null]}, "conductivity_over_relaxation_time_by_axis_1e18_per_ohm_m_s": {"a": {"300 K": [0.05, 0.49, 4.7, null], "600 K": [0.048, 0.48, 4.6, null], "900 K": [0.046, 0.46, 4.4, null]}, "c": {"300 K": [0.046, 0.46, 4.4, null], "600 K": [0.044, 0.44, 4.3, null], "900 K": [0.043, 0.43, 4.2, null]}}, "fermi_level_above_the_conduction_band_bottom_eV": {"300 K": [-0.06, 0.01, 0.13, null], "600 K": [-0.18, -0.05, 0.11, null], "900 K": [-0.32, -0.13, 0.08, null]}, "conductivity_mass_in_electron_masses": {"300 K": [0.58, 0.59, 0.61, null], "600 K": [0.6, 0.61, 0.63, null], "900 K": [0.63, 0.63, 0.65, null]}, "seebeck_mass_in_electron_masses": {"300 K": [0.57, 0.57, 0.58, null], "600 K": [0.58, 0.58, 0.58, null], "900 K": [0.58, 0.58, 0.59, null]}, "highest_power_factor_over_relaxation_time_1e10_W_per_m_K2_s": {"300 K": 3.1, "600 K": 8.5, "900 K": 15}, "doping_at_that_power_factor_per_cm3": {"300 K": 4e+19, "600 K": 1e+20, "900 K": 2e+20}, "seebeck_coefficient_at_that_power_factor_microvolt_per_K": {"300 K": -129, "600 K": -135, "900 K": -141}, "gap_of_these_bands_eV": 8.57}, "structure": {"cell": {"a": 7.341, "c": 7.107}, "sites": [["Ba", "3a", 0, 0, 0], ["Ge", "3b", 0, 0, 0.5], ["F", "18h", 0.1137, 0.8863, 0.6515]], "relaxed_in": "r²SCAN", "starting_structure": "a measured one from the Crystallography Open Database"}, "ground_state": {"method": "r²SCAN", "program": "dft", "energy_above_hull_meV_per_atom": 0, "magnetic_order": "none"}, "notes_on_the_results": {"notes": ["The bands are r²SCAN's, corrected by a fit to HSE06's own levels at 57 k-points. Near the edges the fit misses a point that is left out of it by about 1 meV, on average.", "The bands have a gap of 8.57 eV, against a gap of 7.07 eV in r²SCAN with spin–orbit coupling.", "Within 0.3 eV of their bottom, the conduction bands have minima at Γ (one valley).", "A null Seebeck coefficient at one doping is where the Fermi level would lie over 0.5 eV beyond the gap, which wasn't calculated."], "on_the_method": {"known_error": "In our only tests with gaps over 1 eV in r²SCAN, on three oxides and TiCoSb, whose gaps reach 2.2 eV, it fell short of all 14 measured coefficients, typically by a third."}}, "run_times": {"this_property": ["r²SCAN+SOC single point with band energies, 2 runs (8 atoms, 100 k-points): 9 s (bands at 46 k-points) and 11 s (bands at 47 k-points) on 16 vCPUs (AMD EPYC).", "r²SCAN+SOC single point with band energies, 2 runs (8 atoms, 100 k-points): 15 s (bands at 16 k-points) and 20 s (bands at 12 k-points) on 4 vCPUs.", "Gaussian-process model of a hybrid's correction to the bands, 3 runs: 1 to 2 s each on 4 vCPUs (AMD EPYC), summing to 4 s.", "HSE06+SOC single point with band energies, 2 runs (8 atoms, 54 k-points, light settings): 52 s (bands at 25 k-points) and 52 s (bands at 20 k-points) on 16 vCPUs (AMD EPYC).", "BoltzTraP2, band interpolation and Boltzmann transport (8 atoms, 8 bands, 85 irreducible k-points): 5 s on 4 vCPUs (AMD EPYC).", "BoltzTraP2, band interpolation and search for valleys (8 atoms, 8 bands, 85 irreducible k-points): 2 s on 4 vCPUs (AMD EPYC).", "Together these used 36 vCPU-minutes."]}}